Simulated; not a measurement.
{"formula": "BiSe2", "space_group": "C2/m", "property": "doping limits", "method": {"name": "r²SCAN+rVV10 supercells of the charged native defects, at one k-point, corrected for their size, and set against HSE06's band edges", "program": "VASP 6.6.1, with our DFT code for the band edges and the permittivity, and pydefect 0.10.1 for the correction", "known_error": "Where two crystals' limits differed by 0.75 eV or more, the one with the lower value had reached the higher measured carrier density in 26 of 26 p-type pairs, mostly against three oxides, and 36 of 47 n-type ones, and in wide gaps the limits can be too hopeful by 0.7 eV or more."}, "notes": ["A limit is the Fermi level at which the first of these native defects costs nothing, and says nothing of whether a dopant dissolves or is shallow.", "The remaining notes are on the crystal's structure and ground state.", "A crystal with this formula and space group has been made, but this one began from another, predicted structure, and needn't have the same arrangement of atoms.", "The ground state's two gaps alone don't show whether spin–orbit coupling has inverted the bands.", "Without spin–orbit coupling, the gap in r²SCAN+rVV10 of a compound of Pb, Bi or Po can be far wider than the real one, as it is in PbTe and Bi₂Te₃.", "With spin–orbit coupling a gap in r²SCAN+rVV10 is usually too narrow, unless the bands are inverted, so it needn't be nearer the real one than the gap without."], "caution": "The crystal's structure or ground state is in some doubt; see the notes after the results.", "structure": {"cell": {"a": 10.944, "b": 4.174, "c": 9.276, "beta": 127.7}, "sites": [["Bi", "4i", 0.0419, 0, 0.3251], ["Se", "4i", 0.3126, 0, 0.3795], ["Se", "4i", 0.4181, 0, 0.0426]], "relaxed_in": "r²SCAN+rVV10", "starting_structure": "a calculated one from the Alexandria database"}, "values": {"host_band_gap_eV": 0.79, "p_type_limit_above_valence_band_eV": null, "n_type_limit_below_conduction_band_eV": null, "growth_for_these_limits": "the only one that competing phases leave"}, "ground_state": {"method": "r²SCAN+rVV10", "program": "our DFT code", "energy_above_hull_meV_per_atom": 41, "magnetic_order": "none"}, "notes_on_the_results": {"notes": ["The limits are from vacancies of Bi and Se; the vacancy of a whole Se₂ group; interstitial Bi and Se; the antisites Bi on Se and Se on Bi. Net charges are in brackets, with any spin. The elements' usual charges are no guide here, so each is taken with its electrons paired at growing charges of both signs, up to one that is too great for it, and beyond 4 only as far as its ions' full charges lead. Unpaired electrons are tried where one of those states has a level for them. A listed state needn't be the defect's stable one anywhere in the gap, and at a high charge may include carriers that the host traps beside it. A defect that rebuilds its bonds in a way that wasn't calculated may cost less, which would make a limit too hopeful. No group was calculated as an interstitial. The supercell has 48 atoms, and its images lie 10.9 Å apart. There, at one mean-value k-point, away from Γ, VASP relaxed 128 defect structures with PBEsol, and then, with r²SCAN+rVV10, each defect's best at each charge that it held. A relaxation stops, often at its first step in the second functional, once it is predicted to gain under 4 meV more in the first or 8 meV in the second, and that gain is counted. One that runs out of steps may have up to 50 meV left. The size correction (after Kumagai and Oba) uses a static permittivity of 16 to 101 by axis, from our DFT code's perturbation theory with r²SCAN. That functional gives this crystal a direct gap of only 0.54 eV, so the permittivity is a rough one, from a coarse k-mesh that avoids the points of high symmetry.", "Aligned by the mean electrostatic potential, HSE06's valence-band top lies 0.18 eV below r²SCAN+rVV10's, and its conduction-band bottom 0.11 eV above r²SCAN+rVV10's, whose gap is 0.50 eV with the supercell's settings. These values leave out spin–orbit coupling, which narrows the ground state's gap by 0.36 eV. The chemical potentials are bounded by the crystal's competing phases, calculated in our DFT code with r²SCAN+rVV10 at 0 K. Any lower form of its own formula is ignored. These energies put the crystal 41 meV per atom above its competing phases of other formulas, so it is taken as level with them, which narrows the chemical potentials' range or fixes them.", "p-type limit: not settled, since the whole cell rearranged around Bi on Se (7+), which might pin first. The structures that did settle put it at −0.06 eV or more, counted from the valence-band top into the gap. Only with the Fermi level at that value would Bi on Se (3+) cost nothing. This is with chemical potentials, counted from the elements at 0 K, of −1.10 eV for Bi and 0.00 eV for Se, in equilibrium with elemental Se and solid Bi₂Se₃ from the Materials Project.", "In that growth, with the Fermi level at the valence-band top, the formation energies, in the order in which the donors would pin it, are 0.17 eV for Bi on Se (3+), 0.46 eV for Bi on Se (4+, spin 1/2), 0.47 eV for interstitial Se (4+), 0.81 eV for Bi on Se (5+), 0.35 eV for the Se vacancy (2+), 1.04 eV for interstitial Bi (5+), 0.64 eV for interstitial Se (3+, spin 1/2), 0.74 eV for the Bi vacancy (3+), 1.08 eV for the Se₂ vacancy (4+, spin 1), 0.58 eV for the Se₂ vacancy (2+), 0.29 eV for Se on Bi (+), 0.98 eV for interstitial Bi (3+), 0.66 eV for interstitial Se (2+), 0.82 eV for Bi on Se (2+, spin 1/2), 1.63 eV for interstitial Bi (2+, spin 1/2), 0.95 eV for the Bi vacancy (+), 1.01 eV for interstitial Se (+, spin 1/2), 1.12 eV for Bi on Se (+) and 1.67 eV for interstitial Bi (+). Where a defect costs more at a greater charge, by these energies it never takes that charge with the Fermi level in the gap. Bi on Se (3+) has 3 Se at 2.63 to 2.76 Å, where Se had 1 Se at 2.36 Å, and lies 1.0 Å off the site.", "n-type limit: not settled, since the whole cell rearranged around one form of interstitial Se (4−), which might pin first. The structures that did settle put it at −0.17 eV or more, counted from the conduction-band bottom into the gap. Only with the Fermi level at that value would the Bi vacancy (3−) cost nothing. This is in the same growth.", "In that growth, with the Fermi level at the conduction-band bottom, the formation energies, in the order in which the acceptors would pin it, are 0.51 eV for the Bi vacancy (3−), 1.18 eV for the Bi vacancy (2−, spin 1/2), 2.41 eV for interstitial Se (4−), 2.52 eV for interstitial Se (3−, spin 1/2), 1.77 eV for interstitial Se (2−), 0.89 eV for Se on Bi (−), 3.01 eV for Bi on Se (3−), 3.23 eV for interstitial Bi (3−), 1.60 eV for Bi on Se (−), 1.96 eV for the Bi vacancy (−), 2.03 eV for interstitial Se (−, spin 1/2) and 3.00 eV for interstitial Bi (−). Where a defect costs more at a greater charge, by these energies it never takes that charge with the Fermi level in the gap. For the Se vacancy (2−), the Se vacancy (4−) and a lower form of interstitial Bi (−) there is only a rough estimate from PBEsol, by which each would pin the Fermi level later. Around the Bi vacancy (3−), its 5 nearest Se (at first 2.68 to 3.01 Å away) move by up to 0.1 Å outwards and 0.2 Å inwards.", "The Se vacancy (4+), the Se vacancy (3+), the Se₂ vacancy (5+), the Se₂ vacancy (3+), interstitial Bi (4+), Se on Bi (3+) and Se on Bi (2+) are left out, since each doesn't hold that charge here, and takes electrons from the valence band or from distant atoms. The Bi vacancy (5−), the Bi vacancy (4−), the Se₂ vacancy (2−), the Se₂ vacancy (−), interstitial Bi (2−), Se on Bi (3−) and Se on Bi (2−) are left out, since each doesn't hold that charge here, and gives electrons to the conduction band or to distant atoms. Whether a defect holds a charge was tested only in PBEsol or r²SCAN, so a state that is left out might be held with the Fermi level between r²SCAN's band edge and HSE06's. A hole or an electron in a wide orbital that is made of a band's own states is taken to move with that band's edge from r²SCAN to HSE06. The formation energies above include that change, which is 0.36 eV for the Se₂ vacancy (4+, spin 1), 0.18 eV for interstitial Bi (2+, spin 1/2), 0.36 eV for Bi on Se (5+), 0.18 eV for Bi on Se (4+, spin 1/2), 0.36 eV for the Bi vacancy (−), 0.18 eV for the Bi vacancy (2−, spin 1/2) and 0.18 eV for interstitial Se (3−, spin 1/2).", "The remaining notes are on the crystal's structure and ground state.", "Another structure of this formula, one from the Materials Project in space group C2/m too but with its atoms arranged differently, lies 26 meV per atom below the crystal."]}, "run_times": {"this_property": ["Our DFT code, r²SCAN single point, 2 runs (6 atoms): 7 s (72 k-points) and 15 s (240 k-points) on 4 vCPUs (AMD EPYC).", "Our DFT code, r²SCAN single point with band energies (6 atoms, 160 k-points, bands at 226 k-points): 12 s on 16 vCPUs (AMD EPYC).", "Our DFT code, r²SCAN single point with band energies, 2 runs (6 atoms, 160 k-points): 14 s (bands at 60 k-points) and 18 s (bands at 101 k-points) on 4 vCPUs (AMD EPYC).", "Our DFT code, HSE06 single point with band energies (6 atoms, 108 k-points, bands at 9 k-points): 2.4 min on 16 vCPUs (Intel Xeon).", "Our DFT code, r²SCAN single point with band energies (6 atoms, 135 k-points, bands at 4 k-points): 14 s on 4 vCPUs (Intel Xeon).", "Our DFT code, r²SCAN DFPT permittivity and Born charges with their ground state (6 atoms, 60 k-points): 2.0 min on 16 vCPUs (Intel Xeon).", "Our DFT code, r²SCAN DFPT Γ-point phonons with their ground state (6 atoms, 60 k-points): 3.4 min on 16 vCPUs (Intel Xeon).", "pydefect, finite-size charge corrections, 160 runs: 2 to 5 s each on 4 vCPUs, summing to 7.3 min.", "Its runs, timed or not, include those on the perfect crystal, and any on an element, but not those behind its hull of competing phases."]}}